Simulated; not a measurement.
{"formula": "Ca2Al2Sn2O9", "space_group": "Pbcn", "property": "point defect", "of": {"defect": "Sn vacancy"}, "method": {"name": "r²SCAN supercell at one k-point, searched from several starting structures in PBEsol, corrected for its size, and set against HSE06's band edges", "program": "VASP 6.6.1, with our DFT code for the band edges and the permittivity, our DFT code for the search for higher spins, and pydefect 0.10.1 for the correction", "known_error": "This sort of defect wasn't checked systematically, but donors' levels deeper than 0.1 eV were 0.4 eV from measured ones on average, and anion vacancies' 0.6 eV, and localised holes were up to 0.8 eV too deep; formation energies were 0.5 eV off for Schottky and Frenkel pairs, nearly all in halides, and a like calculation of neutral oxygen vacancies was 0.8 eV off."}, "notes": ["Charges from +4 to −4 were calculated, in a supercell of 120 atoms whose images lie 10.5 Å apart. There, at one mean-value k-point, away from Γ, VASP relaxed 93 defect structures with PBEsol, and then, with r²SCAN, the best at each charge that the defect held. A relaxation stops, often at its first step in the second functional, once it is predicted to gain under 4 meV more in the first or 8 meV in the second, and that gain is counted. One that runs out of steps may have up to 50 meV left. The size correction (after Kumagai and Oba) uses a static permittivity of 9.0 to 9.9 by axis.", "At a charge of −2 or above, the vacancy's holes can bond the anions around it in many ways. So further starting structures brought those anions together, or moved one towards the empty site. The most promising new structures, if any, were also relaxed in r²SCAN, and count where it finds them clearly lower. A still lower one isn't ruled out.", "The remaining notes are on the crystal's structure and ground state.", "The gap in r²SCAN is typically 20 to 30% too narrow, by our tests."], "caution": "Some of these results are doubtful; see the notes after them.", "structure": {"cell": {"a": 8.995, "b": 5.5, "c": 14.914}, "sites": [["Ca", "8d", 0.0669, 0.1376, 0.1459], ["Al", "8d", 0.1568, 0.3093, 0.5286], ["Sn", "8d", 0.1554, 0.3661, 0.834], ["O", "4c", 0, 0.4732, 0.25], ["O", "8d", 0.0146, 0.2279, 0.9259], ["O", "8d", 0.1618, 0.3089, 0.4095], ["O", "8d", 0.1674, 0.0353, 0.7723], ["O", "8d", 0.2271, 0.4199, 0.0717]], "relaxed_in": "r²SCAN", "starting_structure": "a measured one from the Crystallography Open Database"}, "values": {"host_band_gap_eV": 4.84, "stable_charges": null, "transition_levels": [{"charges": "+4/+2", "above_valence_band_eV": null, "below_conduction_band_eV": null}, {"charges": "+2/+1", "above_valence_band_eV": 1.35, "below_conduction_band_eV": 3.49}, {"charges": "+1/0", "above_valence_band_eV": null, "below_conduction_band_eV": null}, {"charges": "0/-3", "above_valence_band_eV": null, "below_conduction_band_eV": null}, {"charges": "-3/-4", "above_valence_band_eV": null, "below_conduction_band_eV": null}], "formation_energy_with_fermi_level_at_valence_band_top_eV": {"+4": null, "+3": 3.9, "+2": 3.82, "+1": 5.17, "0": 7.15, "-1": null, "-2": 12.27, "-3": 14.59, "-4": null}, "formation_energy_with_fermi_level_in_mid_gap_eV": 7.15, "growth_for_these_energies": {"favours_the_defect": "most", "chemical_potentials_from_elements_at_0_K_eV": {"Sn": -3.78}, "in_equilibrium_with": ["O₂ gas at 1000 K and 1 bar", "solid CaAl₂O₄ from the Materials Project", "solid Ca₂SnO₄ from the Materials Project"]}, "opposite_growth": {"chemical_potentials_from_elements_at_0_K_eV": {"Sn": 0.0}, "in_equilibrium_with": ["elemental Sn"], "adds_to_formation_energy_eV": 3.78}, "unpaired_electrons": {"+4": 2, "+2": 0, "+1": 1, "0": 0, "-3": null, "-4": null}, "capture_of_a_carrier": {"charge_before": 1, "captures": "electron", "zero_phonon_line_eV": 2.86, "relaxation_energy_eV": 1.34, "mean_phonon_energy_meV": 54, "huang_rhys_factor": 24.7, "classical_barrier_to_nonradiative_capture_eV": 0.43, "emission_peak_if_radiative_eV": 1.51, "emission_width_at_300_K_eV": 0.72}}, "ground_state": {"method": "r²SCAN", "program": "our DFT code", "energy_above_hull_meV_per_atom": 0, "magnetic_order": "none"}, "notes_on_the_results": {"notes": ["Aligned by the mean electrostatic potential, HSE06's valence-band top lies 0.83 eV below r²SCAN's, and its conduction-band bottom 0.21 eV above r²SCAN's, whose gap is 3.79 eV with the supercell's settings. These values leave out spin–orbit coupling, which hardly changes the ground state's gap. Unless it is said below, a deep level stays put while those edges move, so its depth changes by that edge's shift.", "The level (0/−3) isn't settled, since if the localised hole comes out too deep, it comes out too near the valence band. The crossing (0/−4) doesn't depend on that, and lies 2.80 eV above the valence-band top. At the level (−3/−4) the hole is localised on a single O (one with 2 Ca and 1 Sn neighbours). Its energy is taken from the orbital that it empties, in the distorted cell with that orbital filled, since r²SCAN would spread it out, and moves with the valence-band top from r²SCAN to HSE06.", "At a charge of −4, its 6 nearest O (at first 2.02 to 2.21 Å away) move by 0.2 to 0.5 Å outwards. At a charge of 0, one O atom nearby moves 1.8 Å, into the empty site, and then has 2 O at 1.44 to 1.51 Å. At a charge of +1, with one unpaired electron and 71% of the atoms' spin on two O, one O atom nearby moves 2.4 Å, into the empty site, and then has 2 O at 1.43 Å. At a charge of +2, one O atom nearby moves 2.2 Å, into the empty site, and then has 2 O at 1.41 to 1.45 Å, while one other O atom moves 1.8 Å, and 4 atoms have between them formed 3 O–O bonds of 1.41 to 1.50 Å. At a charge of +4, with two unpaired electrons and 80% of the atoms' spin on two O, one O atom nearby moves 2.4 Å, into the empty site, and then has 2 O at 1.44 to 1.48 Å, while one other O atom moves 1.9 Å, and 5 atoms have between them formed 3 O–O bonds of 1.26 to 1.48 Å. At a charge of −3 the defect has the localised hole. 84% of its orbital is on one O. The O's bond to Sn, of 1.94 Å, lengthens by 0.08 Å, and its 2 bonds to Ca, of 2.11 to 2.34 Å, lengthen by 0.15 Å.", "Where a closed shell's last filled and first empty orbitals lay close in energy and were at least partly localised, our DFT code relaxed it in r²SCAN both without spin and as a triplet. For the charge of +4, where they lay 0.19 eV apart, the triplet was then relaxed in VASP too, and there it lies 0.56 eV lower than the closed shell, and so takes its place. No state with opposed spins and no net moment was sought.", "At a charge of +1 the defect can capture an electron from the conduction-band bottom, which frees 2.86 eV. The atoms then move, by 3.8 amu^½ Å in mass-weighted distance, and give 1.34 eV to phonons, so the emission peaks at 1.51 eV. Of that relaxation, 0.31 eV is the correction for the cell's size, mostly for the ions' polarisation beyond it. The motion and its forces are only those within the cell. By the forces that set off that motion, the phonons' mean energy is 54 meV, and so the Huang–Rhys factor is 25. That makes the band 0.64 eV wide at half its height in the cold, and 0.72 eV at 300 K. The two states' parabolas cross 0.43 eV up, which is the classical barrier to capture without light. Any error in HSE06's gap passes into these energies. Stiff modes rule the phonons' mean energy, so the Huang–Rhys factor is a lower bound. In our tests in GaN, this method's emission peaks were 0.15 to 0.9 eV too low.", "This method gives each carrier all of its band edge's move from r²SCAN to HSE06, or none of it, though a carrier may really take a part. Carriers that several atoms near the defect share are given none, which may leave the calculated state too low at a charge of +4, +1, −1 and −2. So the energy at a charge of +4 turns on that, and isn't settled. That leaves the list of stable charges and the level (+4/+2) unsettled.", "With the Fermi level at the valence-band top, Al on Sn's site and a distant vacancy of Al together seem to cost less, so there this vacancy may turn into such a pair. By this method a hole also traps itself in the perfect crystal, by 0.80 eV, so no more than the rest of its depth binds it to the defect.", "These numbers aren't settled, and are only for information. With the Fermi level at the valence-band top, the formation energy came out at 3.48 eV at a charge of +4. Counted from the valence-band top, the runs put the level (+4/+2) at 0.17 eV and the level (0/−3) at 2.48 eV.", "O₂ is taken as no richer than at 1000 K and 1 bar, and all else is at 0 K. With the Fermi level near enough to the conduction-band bottom its energy is below zero, so it would form until it had pushed the Fermi level back.", "The size correction reaches 3.6 eV, so the energy at a charge of −4 is less sure. By this method, the last hole at a charge of +4 is bound hardly more deeply, if at all, than one that traps itself in the perfect crystal, which gains 0.80 eV with its self-interaction avoided. So it may belong or pass to the host, and that charge may not be stable. Each charge's spin was chosen at a k-point that splits degenerate levels, and in PBEsol unless another came close there or a triplet was run as above, so a higher one may be the true one. Only the nearest neighbours are listed, so longer bonds may be left out. HSE06 often makes so wide a gap too narrow, by a few tenths of an eV or, in the widest, by over 2 eV, so levels may lie further from one edge or both than is given, and one just inside the true gap may be missed. The edges' error also passes into the formation energies of charged states, and of those with a shallow or localised carrier.", "Separate calculations, on this crystal or similar ones, suggest that, at a charge of +3, −1, −2, −3 or −4, the vacancy may have a lower structure than this search found, in which an atom of another element has left its own site for the empty one. So the values that this is estimated to change most aren't given, and others may be off by some tenths of an eV. The other values and notes are for the structures that were found, which may persist behind a barrier that wasn't calculated."]}, "run_times": {"this_property": ["Our DFT code, HSE06 single point with band energies (60 atoms, 8 k-points, bands at 1 k-point): 2.9 min on 32 vCPUs (Intel Xeon).", "Our DFT code, r²SCAN single point with band energies (60 atoms, 30 k-points, bands at 4 k-points): 17 s on 16 vCPUs (Intel Xeon).", "Our DFT code, r²SCAN DFPT Γ-point phonons, permittivity and Born charges with their ground state (60 atoms, 12 k-points, further k-points of its own for the field's response): 10 s on one H100 GPU.", "pydefect, finite-size charge corrections, 101 runs: 2 to 5 s each on 4 vCPUs, summing to 4.9 min.", "Our DFT code, r²SCAN relaxation of a supercell's atoms, to compare its spins, 2 runs (119 atoms, 1 k-point): 3.2 min (4 steps) and 28 min (spin-polarised, 8 steps) on 4 vCPUs (Intel Xeon).", "Its runs, timed or not, include those on the perfect crystal, and any on an element, but not those behind its hull of competing phases."]}}